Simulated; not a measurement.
{"formula": "K3Cu3As2", "space_group": "R-3m", "property": "dielectric response", "method": {"name": "r²SCAN perturbation theory, at 0 K", "program": "dft", "known_error": "In our tests against measurements, in r²SCAN, electronic permittivities over 5, in transition metals' compounds, were typically 16% too high (12 crystals), and static ones under 20 in those compounds were 13% off (10, mostly measured at room temperature)."}, "notes": ["In our tests on crystals that have gaps under 1.5 eV and no Pb or Bi, the electronic permittivity was up to 40% off.", "Our six compounds of Cu had electronic permittivities 15 to 38% too high.", "The indices and the reflectance, at normal incidence, hold well below the gap and above the vibrations, and the polarisability is by Clausius and Mossotti's relation. A single permittivity is a mean over directions, and the single index and the reflectance follow from the mean electronic permittivity. The principal indices are listed lowest first, and the birefringence is their spread.", "Tensors have x along a and y in the plane of a and b, and a Born tensor is that of the atom at its site's listed position, with a row for each direction of the field. An element's sites are numbered in the structure's order.", "The listed frequencies are harmonic, at Γ and transverse, with each degenerate set given once. Stability away from Γ wasn't calculated.", "The remaining notes are on the crystal's structure and ground state.", "The gap in r²SCAN is typically 20 to 30% too narrow, by our tests."], "caution": "Some of these results are doubtful; see the notes after them.", "values": {"static_permittivity": 11.3, "electronic_permittivity": 7.05, "ionic_permittivity": 4.27, "refractive_index": 2.66, "principal_refractive_indices": [2.356, 2.794, 2.794], "birefringence": 0.438, "reflectance_below_the_gap": 0.205, "electronic_polarisability_Å3_per_formula_unit": 31.2, "static_permittivity_tensor": [[11.0, 0, 0], [0, 11.0, 0], [0, 0, 12.0]], "electronic_permittivity_tensor": [[7.8, 0, 0], [0, 7.8, 0], [0, 0, 5.55]], "born_charges_e": [{"site": "K1", "mean": 1.31, "tensor": [[1.17, 0, 0], [0, 1.17, 0], [0, 0, 1.61]]}, {"site": "K2", "mean": 1.05, "tensor": [[1.02, 0, 0], [0, 1.02, 0], [0, 0, 1.11]]}, {"site": "Cu", "mean": 0.11, "tensor": [[-0.53, 0, 0], [0, 0.79, 1.17], [0, 0.48, 0.08]]}, {"site": "As", "mean": -1.88, "tensor": [[-1.79, 0, 0], [0, -1.79, 0], [0, 0, -2.04]]}], "infrared_active_frequencies_cm-1": [59, 74, 78, 85, 105, 108, 144, 249, 292], "permittivity_that_each_adds": [0.47, 0.02, 0.92, 1.48, 0.0, 0.68, 0.28, 0.35, 0.07], "other_optical_frequencies_cm-1": [112, 115, 132, 169, 207], "highest_polar_longitudinal_frequency_cm-1": 298}, "structure": {"cell": {"a": 5.749, "c": 20.505}, "sites": [["K", "3a", 0, 0, 0], ["K", "6c", 0, 0, 0.4105], ["Cu", "9d", 0.5, 0, 0.5], ["As", "6c", 0, 0, 0.2469]], "relaxed_in": "r²SCAN", "starting_structure": "a calculated one from the Materials Project"}, "ground_state": {"method": "r²SCAN", "program": "dft", "energy_above_hull_meV_per_atom": 0, "magnetic_order": "none"}, "notes_on_the_results": {"notes": ["The k-mesh may be coarse for the vibrations. It wasn't refined further, since a small error in their forces would change the static permittivity by under 4%.", "The least direct gap is only 1.46 eV in r²SCAN, whose gaps are usually too narrow, so the electronic permittivity and the figures that grow with it may be too large. In our tests r²SCAN's ε∞ was 7% above measurement in GaAs, but 29% in Cu₂O, whose band edge has d states.", "Of the 4.27 that the ions add to the mean permittivity, 1.48 comes from the vibration at 85 cm⁻¹ (kinetic energy 86% K), 0.92 from that at 78 cm⁻¹ (84% K and 16% Cu) and 0.68 from that at 108 cm⁻¹ (82% K). The lowest vibration that adds 0.1 or more is at 59 cm⁻¹ (71% Cu and 21% As), and adds 0.47. The polar vibrations' mean frequency, weighted by what each adds and taken over inverse squares, is 86 cm⁻¹.", "The lowest optical vibration's kinetic energy is 71% Cu and 21% As, and the highest one's 62% Cu and 38% As.", "The structure's symmetry forbids piezoelectricity."]}, "run_times": {"this_property": ["r²SCAN DFPT Γ-point phonons, permittivity and Born charges with their ground state (8 atoms, 196 k-points, further k-points of its own for the field's response): 44 s on 16 vCPUs (AMD EPYC)."]}}